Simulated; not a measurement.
{"formula": "Gd2BiO2", "space_group": "I4/mmm", "property": "Raman spectrum", "method": {"name": "harmonic modes at Γ, from force constants by displacements in r²SCAN", "program": "The DFT code, with our own scripts for the modes and their symmetries", "known_error": "In our tests on 8 metals, half of 23 measured Raman lines were met within 2.1%, but three were 13 to 15% off."}, "notes": ["The lines' areas aren't calculated.", "The magnetic order has less symmetry than the atoms, and the modes are averaged over its domains, so any splitting that it causes is left out.", "Scattering by magnons is left out.", "The k-points can move a metal's low modes far: in our tests a denser mesh raised one by half in one metal, and made a large imaginary one real in another.", "The vibrations are calculated without spin–orbit coupling, which can shift them with such heavy atoms.", "The remaining notes are on the crystal's structure and ground state.", "Without a U, r²SCAN can turn an insulating oxide or halide with moments into a metal.", "r²SCAN can choose the wrong magnetic order in a metal."], "caution": "Some of these results are doubtful; see the notes after them.", "structure": {"cell": {"a": 3.908, "c": 13.643}, "sites": [["Gd", "4e", 0, 0, 0.3335], ["Bi", "2a", 0, 0, 0], ["O", "4d", 0, 0.5, 0.25]], "relaxed_in": "r²SCAN", "starting_structure": "a calculated one from the Materials Project"}, "values": {"lines_allowed_by_symmetry": 4, "strongest_line_cm-1": null, "strongest_line_percent_of_area": null, "strongest_line_efficiency_1e-9_per_cm_per_sr": null, "total_efficiency_1e-9_per_cm_per_sr": null, "lines": [{"frequency_cm-1": 119, "symmetry": "Eg", "kinetic_energy_and_motion": "Gd 99%"}, {"frequency_cm-1": 188, "symmetry": "A1g", "kinetic_energy_and_motion": "Gd 100%"}, {"frequency_cm-1": 344, "symmetry": "B1g", "kinetic_energy_and_motion": "O 100%; stretches Gd–O"}, {"frequency_cm-1": 509, "symmetry": "Eg", "kinetic_energy_and_motion": "O 99%; stretches Gd–O"}], "optical_modes_by_where_symmetry_allows_them": {"Raman": "A1g + B1g + 2Eg", "infrared": "2A2u + 2Eu"}}, "ground_state": {"method": "r²SCAN", "program": "dft", "energy_above_hull_meV_per_atom": 0, "magnetic_order": "antiferromagnetic"}, "notes_on_the_results": {"notes": ["In r²SCAN the crystal has no gap, so any laser would be in resonance.", "A separate calculation of its harmonic spectrum, by frozen waves, found no imaginary mode at its own wavevectors."]}, "run_times": {"this_property": ["r²SCAN finite-difference Γ-point phonons with their ground state (10 atoms, 480 k-points, spin-polarised): 12 min on 16 vCPUs (AMD EPYC)."]}}